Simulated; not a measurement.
{"formula": "K2USbO6", "space_group": "Fm-3m", "property": "effective masses", "method": {"name": "r²SCAN+U without spin–orbit coupling or phonons, as the bare bands' conductivity masses, averaged over each edge's carriers at 300 K", "program": "The DFT code and BoltzTraP2 26.3.1"}, "notes": ["The distance to the next band is the least at one k-point, among the states within 0.1 eV of the edge.", "The masses are averaged over magnetic domains.", "The moments are held in their order, which a real crystal may have lost at 300 K. Another order, even of nearly the same energy, can halve or double a heavy mass.", "Values are capped at 50 mₑ. A heavier mass is only rough, and the interpolation's noise can make it far too light.", "These masses can depend strongly on the U, and with the same U two codes differed by a quarter in one of our tests. Real carriers in such a crystal may hop as small polarons, which are left out.", "In reality an actinide's 5f bands are much changed by spin–orbit coupling and by correlation, which are left out, so the figures for any edge that is made of them are only a rough guide.", "The remaining notes are on the crystal's structure and ground state.", "The ground state's moments on uranium are the spins alone, without the orbital moments that spin–orbit coupling brings. The real moments on uranium, and their order, may be quite different, or they may vanish.", "In our tests on UO₂, CeO₂ and CeF₃, the gap in r²SCAN+U was about 1 to 3 eV too narrow (against the measured gaps in Chen and Kaltsoyannis, J. Phys. Chem. C 126, 11426, 2022; Lukens et al., Chemical Science, 2023; and Itoh et al., Journal of Luminescence, 2009).", "With spin–orbit coupling a gap in r²SCAN+U is usually too narrow, so it needn't be nearer the real one than the gap without.", "r²SCAN+U can choose the wrong magnetic order, or give one to a crystal that really has none."], "caution": "Some of these results are doubtful; see the notes after them.", "values": {"electron_mass_mₑ": 1.9, "electron_density_of_states_mass_mₑ": 4.1, "effective_density_of_conduction_states_at_300_K_per_cm3": 2e+20, "distance_to_the_next_conduction_band_of_its_spin_eV": 0.15, "hole_mass_mₑ": "over 50", "hole_density_of_states_mass_mₑ": 39, "effective_density_of_valence_states_at_300_K_per_cm3": 6e+21, "distance_to_the_next_valence_band_of_its_spin_eV": 0.79}, "structure": {"cell": {"a": 8.28}, "sites": [["K", "8c", 0.25, 0.25, 0.25], ["U", "4a", 0, 0, 0], ["Sb", "4b", 0.5, 0.5, 0.5], ["O", "24e", 0.2592, 0, 0]], "relaxed_in": "r²SCAN+U (U = 1 eV on uranium)", "starting_structure": "a calculated one from the Alexandria database"}, "ground_state": {"method": "r²SCAN+U", "program": "dft", "energy_above_hull_meV_per_atom": 0, "magnetic_order": "antiferromagnetic"}, "notes_on_the_results": {"notes": ["Holes: 4100 mₑ in all directions. Their density-of-states mass, with all bands and valleys, is 38.7 mₑ. At the edge's own wavevector, the next band of its spin lies 1.13 eV lower. Among the states within 0.1 eV of the edge, that vertical distance falls to about 0.79 eV.", "The magnetic cell is twice as large as the crystal's primitive cell. That folds the bands, so the next band can be the same one, brought from another wavevector."], "on_the_method": {"known_error": "We have no test on magnets or on bands as narrow as its holes', whose masses depend strongly on the functional and the U, and whose real carriers often hop as small polarons."}}, "run_times": {"this_property": ["r²SCAN+U single point with band energies, 5 runs (20 atoms, 216 k-points, spin-polarised): from 22 s (bands at 30 k-points) to 1.8 min (bands at 320 k-points) on 16 vCPUs (Intel Xeon), summing to 5.8 min.", "BoltzTraP2, band interpolation and Boltzmann transport (20 atoms, 6 bands, 319 irreducible k-points): 4 s on 4 vCPUs (Intel Xeon).", "Together these used 93 vCPU-minutes."]}}